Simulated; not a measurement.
{"formula": "Ac6WO12", "space_group": "R-3", "property": "relaxed structure and formation energy", "method": {"name": "r²SCAN", "program": "dft", "known_error": "On oxides and halides in our tests, it missed measured formation enthalpies by 0.07 eV per atom and volumes by 1% on average."}, "notes": ["A learned potential took the relaxation's first steps, and DFT finished it. No distortion of lower symmetry was looked for, except any that an order of spins or orbitals brings, so the crystal may be unstable against one.", "The values with spin–orbit coupling rest on a further run, with no atom moved. All the others leave it out.", "The hull is built from a list of measured and predicted phases of these elements, in the same method. Most of those were relaxed by a learned potential and then loosely by DFT, which in a few left the potential's cell as it was.", "In our tests the cohesive energies of 22 transition metals missed by 0.4 eV per atom on average, and a compound carries its elements' errors in proportion.", "A label such as O1 counts that element's sites, in the structure's order.", "The formation energy is relative to fcc Ac, bcc W and O₂ molecules.", "Our list of phases has no other structure of this formula, so none was compared.", "Actinium has no stable isotope, so this crystal is radioactive.", "In a wide-gap oxide of Ti, V, Nb, Ta, Mo or W, the gap in r²SCAN is typically 0 to 15% below the measured edge of absorption, by our tests.", "With spin–orbit coupling a gap in r²SCAN is usually too narrow, so it needn't be nearer the real one than the gap without."], "values": {"formation_energy_eV_per_atom": -3.431, "energy_above_hull_meV_per_atom": 11, "cohesive_energy_eV_per_atom": 6.76, "band_gap_eV": 3.47, "gap_is_direct": false, "least_direct_gap_eV": 3.49, "density_g_per_cm3": 8.62, "volume_Å3_per_atom": 17.63, "magnetic_order": "none", "formation_energy_with_spin_orbit_eV_per_atom": -3.425, "band_gap_with_spin_orbit_eV": 3.3, "least_direct_gap_with_spin_orbit_eV": 3.34, "dimensions_of_bonding": 3, "is_polar": false, "nearest_neighbours_Å": {"W–O": 1.96, "Ac–O": 2.42}, "neighbours": {"Ac": "7 O at 2.42 to 2.86 Å", "W": "6 O at 1.96 Å [WO₆ octahedron, angles 87 to 93°]", "O1": "1 W at 1.96 Å and 3 Ac (1 at 2.65, 1 at 2.75 and 1 at 2.86 Å)", "O2": "4 Ac at 2.42 to 2.52 Å"}, "shortest_distances_of_other_pairs_Å": {"Ac–W": 3.88, "Ac–Ac": 3.89}, "lowest_mixture_of_other_formulas": [{"formula": "Ac2O3", "space_group": "P-3m1", "share_of_atoms": 0.526, "formation_energy_eV_per_atom": -3.6, "structure_is_from": "the Materials Project"}, {"formula": "Ac2WO6", "space_group": "P2_12_12_1", "share_of_atoms": 0.474, "formation_energy_eV_per_atom": -3.266, "structure_is_by_analogy": true}], "energy_above_that_mixture_meV_per_atom": 11}, "structure": {"cell": {"a": 10.644, "c": 10.241}, "sites": [["Ac", "18f", 0.0494, 0.2557, 0.651], ["W", "3a", 0, 0, 0], ["O", "18f", 0.0391, 0.1699, 0.8961], ["O", "18f", 0.0401, 0.2287, 0.4061]], "relaxed_in": "r²SCAN", "before_relaxation": {"source": "a calculated one from the Alexandria database", "space_group": "R-3", "cell": {"a": 10.706, "c": 10.286}, "sites": [["Ac", "18f", 0.0483, 0.2549, 0.6506], ["W", "3a", 0, 0, 0], ["O", "18f", 0.0385, 0.1718, 0.8951], ["O", "18f", 0.0391, 0.2284, 0.4056]]}}, "notes_on_the_results": {"notes": ["Through its 7 O, Ac shares edges with 8 Ac and 1 W, and corners with 2 Ac and 1 W. Through its 6 O, W shares edges with 6 Ac, and corners with 6 Ac.", "The relaxed crystal is itself among the listed phases, one built by analogy with a form of La₆WO₁₂.", "No moments survive from a start with parallel spins.", "The band gap is indirect, from a point near k = (0.46, −0.41, 0.03) to a point near k = (0, 1, 0.15). The least direct gap lies at the zone-boundary point k = (0.5, 0.5, 0). Here k is in the reciprocal axes of the conventional cell."]}, "run_times": {"relaxation_and_ground_state": ["The learned potential PET-MAD, first guess at the structure, which DFT may not use (19 atoms): 9 s on 4 vCPUs (AMD EPYC).", "r²SCAN single point, 2 runs (19 atoms): 20 s (3×3×3 k-mesh) and 92 s (54 k-points, spin-polarised) on 4 vCPUs (Intel Xeon).", "r²SCAN single point (19 atoms, 128 k-points): 15 s on 16 vCPUs (Intel Xeon).", "r²SCAN relaxation (19 atoms, 54 k-points, 10 steps): 1.7 min on 16 vCPUs (Intel Xeon).", "r²SCAN single point with band energies, 2 runs (19 atoms, 54 k-points): 13 s (bands at 30 k-points) and 23 s (bands at 33 k-points) on 16 vCPUs (Intel Xeon).", "r²SCAN single point with band energies (19 atoms, 54 k-points, bands at 15 k-points): 35 s on 4 vCPUs (Intel Xeon).", "r²SCAN+SOC single point with band energies, 2 runs (19 atoms, 3×3×3 k-mesh): 1.7 min (bands at 9 k-points) and 31 min (with a search for the band edges over many further k-points) on 16 vCPUs (Intel Xeon).", "Together these used 9.6 vCPU-hours."]}}